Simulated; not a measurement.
{"formula": "Sc3Pt2Au", "space_group": "P4/mmm", "property": "surface energy and work function", "of": {"face": "(1 0 0)", "terminations": ["Pt2Au, with 3 Sc at 1.65 Å beneath it as cut", "3 Sc, with Pt2Au at 1.65 Å beneath it as cut"]}, "method": {"name": "r²SCAN on a slab", "program": "dft", "known_error": "In our r²SCAN tests, work functions were 0.2 eV too low on average and up to 0.7 (37 faces of 16 crystals), and five elements' mean surface energies within 21% of measurement; compounds' are untested."}, "notes": ["The surface stress is rough: in our test on one face of a metal, it went from 0.8 to 1.9 N/m with the mesh and the thickness.", "The slab's two sides differ, so its energy and stress are their means, and any pair of numbers is in the order of the terminations.", "The slab is bare and stoichiometric. A learned potential (PET-OMat) chose its cut and starting positions, from which r²SCAN relaxed it, with its middle held. A reconstruction may have been missed, and no other thickness was tried.", "The values leave out spin–orbit coupling."], "structure": {"cell": {"a": 3.296, "c": 10.082}, "sites": [["Sc", "1a", 0, 0, 0], ["Sc", "2g", 0, 0, 0.3236], ["Pt", "2h", 0.5, 0.5, 0.1621], ["Au", "1d", 0.5, 0.5, 0.5]], "relaxed_in": "r²SCAN", "starting_structure": "a calculated one from the Alexandria database", "slab": {"atoms": 30, "thickness_A": 16.5, "surface_cell": {"a": 3.3, "b": 10.08, "gamma": 90.0}}}, "values": {"mean_surface_energy_J_per_m2": 1.74, "work_function_eV": [4.64, 3.63], "mean_tensile_surface_stress_averaged_over_directions_N_per_m": 0.8, "outer_atoms_move_out_from_slab_middle_A": [{"Pt": -0.25, "Au": -0.07}, {"Sc": -0.11}]}, "ground_state": {"method": "r²SCAN", "program": "dft", "energy_above_hull_meV_per_atom": 7, "magnetic_order": "none"}, "notes_on_the_results": {"notes": ["The cut breaks 24.1 Sc–Pt (2.84 to 2.85 Å), 12.0 Sc–Au (2.93 Å), 9.0 Sc–Sc (3.30 Å), 6.0 Pt–Pt (3.30 Å) and 3.0 Au–Au (3.30 Å) bonds per nm², for the two new faces together.", "Another cut of this face gives 1.56 J/m²."]}, "run_times": {"this_property": ["The learned potential PET-OMat, first guess at the structure, which DFT may not use (6 atoms): 8 s on 4 vCPUs (AMD EPYC).", "The learned potential PET-OMat, screening and relaxations of candidate slabs, 3 runs (at most 112 atoms): from 17 s (1 face) to 2.2 min (14 faces) on 16 vCPUs (Intel Xeon), summing to 3.3 min.", "r²SCAN relaxation in a fixed cell, 5 runs (cell with vacuum): from 9 s (12 atoms, 121 k-points, 4 steps) to 2.5 min (60 atoms, 36 k-points, 7 steps) on 16 vCPUs, summing to 7.2 min.", "r²SCAN single point, 6 runs: from 13 s (12 atoms, 1,620 k-points) to 2.8 min (30 atoms, 102 k-points, cell with vacuum) on 16 vCPUs, summing to 8.8 min.", "r²SCAN single point, 4 runs: from 22 s (6 atoms, 2,023 k-points) to 80 s (12 atoms, 289 k-points, cell with vacuum) on 4 vCPUs (Intel Xeon), summing to 3.4 min.", "Together these used 5.4 vCPU-hours.", "These runs were for 5 cuts of its faces together."]}}